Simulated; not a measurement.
{"formula": "La3Ni2Rh2As4", "space_group": "P-3m1", "property": "optical response and colour of a metal", "method": {"name": "r²SCAN", "program": "dft", "known_error": "In our tests on 21 metals, its reflectance near 633 nm missed the measured one by 4 percentage points in the median, but by 19 to 28 in copper, TiN and AuAl₂, and in an earlier test by 38 in VN."}, "notes": ["The spectrum is that of independent particles, without local fields or spin–orbit coupling. The free electrons' damping isn't calculated, but taken as 0.1 eV. The transitions between bands are smeared by 0.1 eV, and their lifetimes, which would smooth peaks and dips, are left out.", "A reflectance is a flat surface's at normal incidence, and the colour is that of its mirror reflection in daylight. They and ε are means over polarisations. The film is free-standing and has that mean ε, and the sunlight is AM1.5G. The sphere is far smaller than the wavelength, and a value for a range is a mean over photon energy.", "r²SCAN misplaces the f levels of La, so the transitions from or to them are unreliable.", "The lowest plasmon is taken as the first energy at which ε₁ rises through zero with an ε₂ under 2, or under 5 if that zero is sharp. The strongest peak of energy loss can lie far higher. Over 8 eV ε₁ often grazes zero, so the plasmon can be many eV wide, and another zero could have counted. Its energy hasn't been tested against measurement."], "structure": {"cell": {"a": 4.126, "c": 15.255}, "sites": [["La", "1a", 0, 0, 0], ["La", "2c", 0, 0, 0.2729], ["Ni", "2d", "1/3", "2/3", 0.1415], ["Rh", "2d", "1/3", "2/3", 0.5605], ["As", "2d", "1/3", "2/3", 0.4007], ["As", "2d", "1/3", "2/3", 0.8651]], "relaxed_in": "r²SCAN", "starting_structure": "a calculated one from the Alexandria database"}, "values": {"unscreened_plasma_energy_of_free_electrons_eV": 3.28, "least_unscreened_plasma_energy_over_polarisations_eV": 0.59, "polarisation_of_plasmon_and_onset": "across c", "lowest_plasmon_eV": 14.71, "interband_onset_eV": null, "reflectance_percent": {"450 nm": 40, "550 nm": 43, "633 nm": 45, "650 nm": 45}, "permittivity_at_633_nm": {"ε1": 2.9, "ε2": 14}, "interband_ε2": {"0.5 eV": 22, "0.75 eV": 33, "1 eV": 23, "1.25 eV": 18, "1.5 eV": 16, "2 eV": 14, "3 eV": 10, "5 eV": 7.9}, "colour_CIELAB": {"L*": 72, "a*": 0, "b*": 4, "C*": 4}, "sunlight_absorbed_by_an_opaque_piece_percent": 52, "daylight_through_a_10_nm_film_percent": 34, "width_of_hyperbolic_range_eV": 0.33, "absorption_of_a_small_sphere_in_water_um2_per_um3": {"400 to 700 nm": 18, "700 to 1350 nm": 7.5}, "mean_interband_ε2_from_800_to_2500_nm": 22}, "ground_state": {"method": "r²SCAN", "program": "dft", "energy_above_hull_meV_per_atom": 59, "magnetic_order": "none"}, "notes_on_the_results": {"notes": ["The free electrons' plasma energy is 3.28 eV (4.0 across c and 0.6 along c). The plasmon is given for light polarised across c, where the crystal conducts best. That polarisation's ε₁ first rises through zero at 0.78 eV, but with an ε₂ of 27 that is too damped to count as a plasmon. The lowest zero that is sharp, or has little loss, is the plasmon at 14.71 eV.", "Up to 8 eV, the mean ε₂ of the transitions between bands has local peaks of 35 at 0.8 eV and 9.3 at 5.4 eV. For light polarised across c, the ε₂ of the transitions between bands is already over 1 at 0.3 eV, the lowest energy that is looked at, so no onset is given. A clear window, in which it stays under 1 just above the plasmon, is looked for only where the plasmon lies under 5 eV.", "At 633 nm, depending on the polarisation, it reflects 46% across c and 43% along c, a contrast of 3 points.", "The absorption of a small sphere of it in water has no strong, clear peak between 0.5 and 5 eV, but rises to 42 μm² per μm³ by 5 eV. The sphere's plasmon needs ε₁ near −3.5 and a small ε₂.", "From 0.3 eV, the lowest energy that is looked at, to 0.63 eV the crystal is hyperbolic: ε₁ is negative for one polarisation and positive for another, and in both larger in size than ε₂. The loss matters least at 0.30 eV, where ε is −131 + 84i across c and 47 + 18i along c. Its upper end is set by the negative ε₁, and just beyond it ε is −18 + 18i across c."]}, "run_times": {"this_property": ["r²SCAN single point with independent-particle optics (11 atoms, 324 k-points, 204 bands, k·p interpolation between the k-points): 3.4 min on 4 vCPUs (AMD EPYC)."]}}